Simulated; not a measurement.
{"formula": "NaOsH2Br8", "space_group": "C2/m", "property": "band gap", "method": {"name": "HSE06, without phonons or spin–orbit coupling", "program": "dft", "known_error": "In our one test on a magnet of a 4d or 5d metal HSE06's gap was about 2 eV wider than the measured one, and in 44 magnetic insulators of 3d metals it missed by 0.7 eV on average."}, "notes": ["Whether the gap is direct is judged in the zone of the magnetic cell, which is twice as large as the crystal's primitive cell and folds its bands.", "Spin–orbit coupling, which is left out, may change this gap.", "The remaining notes are on the crystal's structure and ground state.", "The magnetic orders were compared without spin–orbit coupling, which is strong on Os, and can change which is lowest.", "r²SCAN+rVV10 can choose the wrong magnetic order, or give one to a crystal that really has none."], "values": {"band_gap_eV": 1.44, "gap_type": "indirect", "least_direct_gap_eV": 1.5, "band_gap_with_spin_orbit_eV": null}, "structure": {"cell": {"a": 10.314, "b": 7.74, "c": 8.004, "beta": 92.36}, "sites": [["Na", "2a", 0, 0, 0], ["Os", "2c", 0, 0, 0.5], ["H", "4i", 0.2744, 0, 0.8039], ["Br", "4i", 0.2387, 0, 0.5071], ["Br", "4i", 0.2885, 0, 0.9852], ["Br", "8j", 0.0031, 0.2296, 0.715]], "relaxed_in": "r²SCAN+rVV10", "starting_structure": "a calculated one from the Alexandria database"}, "ground_state": {"method": "r²SCAN+rVV10", "program": "dft", "energy_above_hull_meV_per_atom": 8, "band_gap_eV": 0.67, "band_gap_with_spin_orbit_eV": 0.58, "magnetic_order": "antiferromagnetic"}, "notes_on_the_results": {"notes": ["HSE06 with spin–orbit coupling isn't set up here for magnets. The change that the coupling makes in r²SCAN+rVV10 would leave a gap of 1.35 eV, but what it does to this partly filled shell there needn't hold in HSE06.", "The remaining notes are on the crystal's structure and ground state.", "The crystal's relaxation began in space group P-1 with 12 atoms in the primitive cell, and ended within 0.03 Å of the higher symmetry of space group C2/m."]}, "run_times": {"this_property": ["HSE06 single point with band energies (24 atoms, 12 k-points, bands at 6 k-points, spin-polarised): 59 s on 32 vCPUs (Intel Xeon)."]}}